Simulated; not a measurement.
{"material": "amorphous Ge₄₄Sb₁₄Se₂₉Te₁₃", "nominal_atomic_percent": {"Ge": 44.0, "Sb": 14.0, "Se": 29.0, "Te": 13.0}, "how_its_cells_were_made": "A learned potential (a NEP) cooled 6 melts of about 100 atoms (starting temperature 1200 K) at 0.7 K/ps, under 0.3 GPa, and another, PET-MAD, annealed them. VASP, in r²SCAN+rVV10 without spin, then relaxed each glass's atoms and volume at 0 K. The melts were cooled under a load, which was chosen to bring six trial glasses near their measured densities. So fast a quench leaves more disorder than a real glass has, and the composition may really crystallise or unmix.", "cell": "Number 2 of 6. One cell's values scatter about the glass's.", "atoms_in_the_cell": {"Ge": 44, "Sb": 14, "Se": 29, "Te": 13}, "structure": {"method": "A learned potential's quench, last relaxed in r²SCAN+rVV10 by our DFT code.", "cubic_cell_side_angstrom": 14.21, "positions_angstrom": {"Ge": [[7.49, 8.65, 9.05], [11.49, 3.37, 8.07], [2.98, 13.54, 3.23], [13.9, 4.84, 3.57], [12.72, 13.12, 10.93], [10.62, 10.47, 4.7], [3.98, 0.95, 7.38], [12.3, 13.75, 6.51], [5.8, 14.19, 12.69], [2.16, 3.83, 11.58], [10.39, 2.45, 4.83], [5.58, 11.73, 8.95], [10.07, 12.88, 3.7], [3.09, 11.69, 6.41], [11.59, 10.72, 8.54], [8.53, 2.71, 3.17], [9.8, 7.05, 13.59], [7.37, 0.69, 2.13], [5.38, 8.34, 12.19], [5.17, 8.15, 9.71], [1.42, 3.98, 8.25], [10.46, 1.27, 11.33], [3.71, 2.92, 4.61], [4.08, 7.85, 6.78], [11.15, 7.89, 1.45], [10.5, 1.17, 8.8], [3.48, 3.38, 7.02], [7.53, 8.95, 6.56], [10.68, 7.08, 9.91], [5.29, 14.18, 9.25], [9.65, 3.94, 1.34], [13.77, 11.09, 1.94], [6.71, 11.81, 12.23], [6.49, 11.07, 2.24], [12.6, 2.6, 3.66], [9.48, 12.27, 8.67], [7.71, 10.97, 10.0], [9.96, 4.52, 13.08], [0.5, 7.74, 1.38], [5.2, 4.44, 3.41], [4.21, 5.9, 9.41], [3.96, 6.6, 3.44], [10.88, 13.46, 1.38], [2.71, 4.53, 0.98]], "Sb": [[8.13, 6.96, 3.48], [1.63, 6.53, 8.99], [9.75, 0.16, 5.99], [7.8, 1.62, 11.73], [14.15, 0.65, 4.85], [11.52, 1.9, 1.32], [4.96, 0.95, 0.93], [3.13, 8.28, 1.48], [1.05, 6.26, 11.82], [12.5, 2.33, 12.82], [3.44, 10.29, 9.87], [0.05, 9.24, 13.39], [8.23, 11.18, 0.09], [3.54, 6.69, 13.33]], "Se": [[12.83, 0.33, 8.86], [10.05, 4.26, 6.43], [5.3, 4.83, 7.53], [7.25, 1.35, 9.21], [10.42, 13.05, 11.54], [1.07, 2.43, 10.0], [10.6, 5.67, 2.82], [13.37, 13.3, 2.73], [4.61, 10.6, 12.6], [5.46, 11.72, 6.55], [8.39, 6.52, 9.74], [13.93, 0.06, 12.56], [1.46, 11.04, 0.47], [2.31, 9.7, 7.44], [9.28, 9.23, 2.56], [7.22, 4.15, 4.62], [8.77, 11.1, 6.39], [8.66, 14.16, 0.26], [4.68, 0.7, 5.0], [9.11, 7.32, 5.81], [7.52, 12.97, 3.59], [2.54, 11.33, 4.18], [7.72, 4.13, 12.17], [3.97, 0.41, 11.21], [10.97, 8.34, 11.91], [13.97, 5.49, 1.08], [4.46, 4.14, 11.04], [12.72, 11.41, 6.46], [4.53, 12.54, 1.5]], "Te": [[2.19, 6.49, 5.39], [1.91, 13.6, 7.73], [5.52, 8.49, 4.52], [12.09, 4.91, 10.15], [11.91, 8.19, 7.92], [13.76, 3.35, 6.57], [7.31, 8.25, 14.03], [13.67, 10.89, 10.2], [2.02, 2.4, 13.7], [11.98, 10.73, 0.05], [13.78, 9.0, 3.52], [1.68, 2.84, 3.0], [5.55, 4.07, 0.89]]}}, "density": {"method": "The volume that VASP's r²SCAN+rVV10 gave after the learned potential's quench.", "known_error": "It was about 4% under the measured density in 32 chalcogenide glasses and films.", "g_per_cm3": 5.12}, "thermal_conductivity": {"method": "Calculated by the harmonic theory of Allen and Feldman, in r²SCAN+rVV10 without spin, by our plane-wave PAW DFT code. That relaxed the cell's atoms again at its volume, to 0.003 eV/Å, and found its force constants by perturbation theory, at 300 eV and Γ. They were interpolated to 4×4×4 wavevectors, with the long-ranged forces of the Born charges. A mode's diffusivity sums its couplings to the others by the heat flux, and we gave that sum's delta function a Gaussian's standard deviation of 0.39 meV, which is four spacings of the lower half of the modes. The modes have Bose–Einstein statistics, and the structure is frozen at every temperature. Anharmonicity, the long free paths of sound waves, any electrons' heat and a film's interfaces are left out.", "known_error": "It usually reads low, and it failed its check on changes. For about 35 chalcogenide glasses and films at room temperature, it gave a median of about 0.75 of the measured value, and 0.6 to 1.15 for eight in ten. Most bulk selenides read about 0.7, as did Ge₂Sb₂Te₅, the best-measured film, while one laboratory's films and two Te-rich glasses mostly read high. It followed the changes among bulk Ge–Ga–Se glasses, but among like tellurides it did worse than assuming none. Other temperatures are unchecked, and many such glasses soften or crystallise below 600 K.", "at_300_k_w_per_m_k": 0.179, "along_x_y_and_z_at_300_k_w_per_m_k": [0.135, 0.197, 0.204], "by_temperature_w_per_m_k": {"100 K": 0.163, "150 K": 0.172, "200 K": 0.176, "250 K": 0.178, "300 K": 0.179, "400 K": 0.18, "500 K": 0.18, "600 K": 0.181}}, "dielectric_response": {"method": "Perturbation theory in r²SCAN+rVV10 by our DFT code, on one shifted k-point, with the ions' part from the harmonic modes at Γ. One soft mode can dominate that part in a cell.", "known_error": "These weren't checked against measurements, and defect levels in a quenched cell's gap can inflate them. In 99 chalcogenide cells the electronic constant was a median 6% above that of a method in VASP, and the static one 9%. In this cell, the program warned that the k-points may be too few for this response.", "electronic_dielectric_constant": 16.4, "static_dielectric_constant": 28.4, "mean_born_charges_e": {"Ge": 1.58, "Sb": 1.12, "Se": -2.1, "Te": -1.87}}, "run_times": ["r²SCAN+rVV10 relaxation, perturbation theory with a field and Allen–Feldman sums in our DFT code (100 atoms): 930 s on 16 vCPUs (AMD EPYC)."]}